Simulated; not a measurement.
{"formula": "Ni3Cu2Al", "space_group": "P-3m1", "property": "Bader charges", "method": {"name": "r²SCAN, with Bader's analysis of the density", "program": "our DFT code", "known_error": "In our tests on over 100 crystals, our DFT code's and VASP's mean charges of an element differed by 0.01 e in the median, and by about 0.3 e at most, in perchlorates, where our DFT code's match a calculation with all the electrons."}, "notes": ["Sites are numbered by element in the order of the structure's list, and are given only where an element's atoms differ by 0.05 e or more.", "A Bader charge is not an oxidation state: in a salt it's usually smaller, and in an alloy it also counts how the atoms share the space.", "Our own script averages the atoms' charges, and gives any maximum of the density on a bond between two like atoms of a non-metal or metalloid to those atoms.", "Electrons between the atoms, as in an electride, count as an atom's unless the density has a maximum there."], "caution": "The crystal's structure or ground state is in some doubt; see the notes after the results.", "values": {"mean_charges_e": {"Ni": -0.57, "Cu": -0.13, "Al": 1.97}, "charges_of_unlike_sites_e": {"Cu1": 0.04, "Cu2": -0.19}, "mean_basin_volumes_Å3": {"Ni": 12.7, "Cu": 11.6, "Al": 5.4}}, "structure": {"cell": {"a": 5.002, "c": 6.169}, "sites": [["Ni", "6i", 0.1649, 0.8351, 0.333], ["Cu", "1a", 0, 0, 0], ["Cu", "3e", 0.5, 0, 0], ["Al", "2d", "1/3", "2/3", 0.6513]], "relaxed_in": "r²SCAN", "starting_structure": "a calculated one from the Alexandria database"}, "ground_state": {"method": "r²SCAN", "program": "our DFT code", "energy_above_hull_meV_per_atom": 48, "magnetic_order": "ferromagnetic", "kind_of_order_is_decided_in_this_method": false}, "notes_on_the_results": {"notes": ["The remaining notes are on the crystal's structure and ground state.", "The magnetic order is undecided, since the lowest states are too close to rank with confidence. DFT often gives a metal weak moments that the real one lacks, so this one's may not be real."]}, "run_times": {"this_property": ["Our DFT code, r²SCAN single point with Bader charges (12 atoms, 800 k-points, spin-polarised): 28 s on 16 vCPUs (AMD EPYC)."]}}